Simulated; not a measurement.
{"formula": "NaNbO3", "space_group": "R3c", "property": "band gap", "method": {"name": "HSE06, without phonons or spin–orbit coupling, but for the values that name the coupling", "program": "dft"}, "values": {"band_gap_eV": 4.3, "gap_type": "direct", "valence_top_at": "Γ", "conduction_bottom_at": "Γ", "least_direct_gap_eV": 4.3, "band_gap_with_spin_orbit_eV": 4.27}, "measured": ["Measured on NaNbO3 (orthorhombic perovskite, Pbcm): band gap 3.45 eV.", "Measured on NaNbO3 (Pbcm): band gap 3.78 eV (295 K, spectroscopic ellipsometry).", "Measured on NaNbO3 (Pbcm): band gap 3.4 eV (approximate typical value).", "Measured on NaNbO3 (Pbcm): smallest direct gap 4.45 eV (295 K, spectroscopic ellipsometry)."], "structure": {"cell": {"a": 5.488, "c": 13.77}, "sites": [["Na", "6a", 0, 0, 0], ["Nb", "6a", 0, 0, 0.2396], ["O", "18b", 0.0988, 0.3366, 0.3066]], "relaxed_in": "r²SCAN", "starting_structure": "a measured one from the Crystallography Open Database"}, "ground_state": {"method": "r²SCAN", "program": "dft", "energy_above_hull_meV_per_atom": 0, "band_gap_eV": 3.33, "magnetic_order": "none"}, "notes_on_the_results": {"notes": ["The gap with spin–orbit coupling is HSE06's, less the 0.03 eV that the coupling takes from the gap in r²SCAN on this structure."], "on_the_method": {"known_error": "In our tests on 35 oxides of early transition metals to which it gave over 4 eV, HSE06's gap was always wider than the measured one, mostly an edge of absorption, by 1.0 eV on average."}}, "run_times": {"this_property": ["HSE06 single point with band energies (10 atoms, 50 k-points, bands at 2 k-points): 13 s on 16 vCPUs (AMD EPYC).", "r²SCAN+SOC single point with band energies (10 atoms, 108 k-points, with a search for the band edges over many further k-points): 15 s on 16 vCPUs (AMD EPYC).", "Together these used 7.5 vCPU-minutes.", "Of these, the runs added for a study of the band edges with spin–orbit coupling (methods run: r²SCAN+SOC) used 4.0 vCPU-minutes.", "A calculation may also rest on runs that weren't added for it."]}}